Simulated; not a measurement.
{"formula": "Cs4KH3F2", "space_group": "Immm", "property": "electric field gradients and quadrupole couplings", "method": {"name": "r²SCAN+rVV10", "program": "dft", "known_error": "In our tests on 74 crystals, 83 quadrupole couplings of various elements lay typically 10% from the measured ones, and within 25% four times in five, though small ones can be far off."}, "notes": ["The gradients are for atoms at rest. Vzz is the tensor's principal value of largest size. A coupling is the size of eQVzz/h, for the isotope's tabulated quadrupole moment Q (Stone, IAEA, INDC(NDS)-0833, 2021). A site's number counts its element's sites in the structure's order.", "Our tests had no ²H.", "The remaining notes are on the crystal's structure and ground state.", "The gap in r²SCAN+rVV10 is typically 20 to 30% too narrow, by our tests."], "caution": "Some of these results are doubtful; see the notes after them.", "structure": {"cell": {"a": 4.181, "b": 5.964, "c": 21.352}, "sites": [["Cs", "4i", 0, 0, 0.1869], ["Cs", "4i", 0, 0, 0.4007], ["K", "2a", 0, 0, 0], ["H", "2d", 0.5, 0, 0.5], ["H", "4j", 0.5, 0, 0.2935], ["F", "4j", 0.5, 0, 0.0838]], "relaxed_in": "r²SCAN+rVV10", "starting_structure": "a calculated one, made by putting other elements into a structure from the Materials Project or the Crystallography Open Database and relaxing it with the learned potential PET-OMat"}, "values": {"sites": {"Cs1": {"Vzz_1e21_V_per_m2": 2.72, "asymmetry": 0.42, "isotope": "133Cs", "quadrupole_coupling_size_MHz": 0.226, "highest_NQR_line_MHz": 0.047}, "Cs2": {"Vzz_1e21_V_per_m2": 3.25, "asymmetry": 0.86, "isotope": "133Cs", "quadrupole_coupling_size_MHz": 0.269, "highest_NQR_line_MHz": 0.053}, "K": {"Vzz_1e21_V_per_m2": -2.17, "asymmetry": 0.31, "Vzz_axis": "along a", "isotope": "39K", "quadrupole_coupling_size_MHz": 3.17, "highest_NQR_line_MHz": 1.61}, "H1": {"Vzz_1e21_V_per_m2": -0.047, "asymmetry": 0.13, "isotope": "2H", "quadrupole_coupling_size_MHz": 0.0032, "highest_NQR_line_MHz": 0.0025}, "H2": {"Vzz_1e21_V_per_m2": -0.022, "asymmetry": 0.35, "isotope": "2H", "quadrupole_coupling_size_MHz": 0.0015, "highest_NQR_line_MHz": 0.0013}, "F": {"Vzz_1e21_V_per_m2": 0.54, "asymmetry": 0.45}}}, "ground_state": {"method": "r²SCAN+rVV10", "program": "dft", "energy_above_hull_meV_per_atom": 31, "magnetic_order": "none"}, "notes_on_the_results": {"notes": ["Where the asymmetry is near 1, Vzz's sign and axis say little."]}, "run_times": {"this_property": ["r²SCAN+rVV10 single point with electric field gradients (10 atoms, 200 k-points): 26 s on 4 vCPUs (Intel Xeon)."]}}